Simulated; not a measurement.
{"formula": "Ti3MnRh2Al3", "space_group": "P-62m", "property": "electric field gradients and quadrupole couplings", "method": {"name": "r²SCAN", "program": "dft", "known_error": "In our tests on 74 crystals, 83 quadrupole couplings of various elements lay typically 10% from the measured ones, and within 25% four times in five, though small ones can be far off."}, "notes": ["The gradients are for atoms at rest. Vzz is the tensor's principal value of largest size. A coupling is the size of eQVzz/h, for the isotope's tabulated quadrupole moment Q (Stone, IAEA, INDC(NDS)-0833, 2021)."], "caution": "Some of these results are doubtful; see the notes after them.", "values": {"sites": {"Ti": {"Vzz_1e21_V_per_m2": -1.95, "asymmetry": 0.98, "isotope": "49Ti", "quadrupole_coupling_size_MHz": 11.7, "highest_NQR_line_MHz": 2.24}, "Mn": {"Vzz_1e21_V_per_m2": 2.54, "asymmetry": 0.0, "isotope": "55Mn", "quadrupole_coupling_size_MHz": 20.2, "highest_NQR_line_MHz": 6.07}, "Rh": {"Vzz_1e21_V_per_m2": 4.02, "asymmetry": 0.0}, "Al": {"Vzz_1e21_V_per_m2": 1.08, "asymmetry": 0.18, "Vzz_axis": "along c (towards a neighbouring Al)", "isotope": "27Al", "quadrupole_coupling_size_MHz": 3.84, "highest_NQR_line_MHz": 1.14}}}, "structure": {"cell": {"a": 7.18, "c": 2.936}, "sites": [["Ti", "3f", 0.2672, 0, 0], ["Mn", "1b", 0, 0, 0.5], ["Rh", "2c", "1/3", "2/3", 0], ["Al", "3g", 0.6204, 0, 0.5]], "relaxed_in": "r²SCAN", "starting_structure": "a calculated one from the Alexandria database"}, "ground_state": {"method": "r²SCAN", "program": "dft", "energy_above_hull_meV_per_atom": 74, "magnetic_order": "none"}, "notes_on_the_results": {"notes": ["By Löwdin's projections, Al's p orbital along the axis of Vzz holds 0.78 electrons, and the two across it 0.87 each on average. These counts move charge from anions to cations, so they compare only between sites with like neighbours, and to about 0.03 electron. In our tests an imbalance of under 0.2 electron followed the gradient poorly.", "At Ti, Mn and Rh, a coarser mesh of k-points may change the gradient by up to a quarter, or by 0.04 × 10²¹ V/m² where it is small.", "Where the asymmetry is near 1, Vzz's sign and axis say little."]}, "run_times": {"this_property": ["r²SCAN single point with electric field gradients (9 atoms, 4,032 k-points): 20 s on 16 vCPUs (AMD EPYC).", "r²SCAN single point with electric field gradients (9 atoms, 1,782 k-points): 39 s on 4 vCPUs (AMD EPYC).", "r²SCAN single point (9 atoms, 833 k-points): 24 s on 4 vCPUs (AMD EPYC).", "Together these used 9.5 vCPU-minutes."]}}